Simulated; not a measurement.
{"subject": "Segregation of Mg in place of Si to the coincidence interface of Si-terminated CoSi2(111) with β-Si3N4(0001)", "series": ["Guests in place of Si at the coincidence interface of Si-terminated CoSi2(111) with β-Si3N4(0001), in which the guest changes", "Mg in place of Si at the interfaces of CoSi2 (fluorite), in which the other material or the faces that meet changes"], "method": "Plane-wave PAW r²SCAN, at a cutoff of 510 eV, with no spin–orbit coupling, zero-point energy or entropy. The periodic cell has 116 sites and one guest for every 0.49 nm² of the interface, 7.5 Å from its images. Its size is fixed, and its second interface, whose atoms are held, is 15.3 Å away across the CoSi2. The learned potential PET-MAD proposed forms at the interface from 36 starts. r²SCAN relaxed 5 of those forms, mostly the likeliest to be lowest. The perfect crystal, in a cell of 96 sites, was searched likewise. Throughout, the perfect crystal included, the guest replaces one Si atom. It may prefer another sort of site, which isn't compared here. A guest beside a vacancy wasn't tried, and a large one may lie lower there. Nor was it tried on the sites of the Si3N4 or inside that, where it may lie lower. Relaxations ran to 0.015 eV/Å, looser than the program's default, on 6 k-points with a Gaussian smearing of 0.25 eV. Each energy is a single point on 42 k-points, at a smearing of 0.15 eV, with a search for lower electronic states, extrapolated to no smearing. In those the program solves a few k-points and interpolates to the rest, which isn't its default, and the search's trials take a coarser mesh. The other cells' meshes are about as dense. The other methods are such single points on r²SCAN's lowest structures, scaled to their own volume of CoSi2: PBEsol (480 eV, lengths × 0.9993) and RPBE (480 eV, lengths × 1.0144). Neighbours are an element's atoms up to 1.25 times as far as its nearest. A segregation energy is a form's energy less that of the guest's lowest form in the perfect crystal, so a negative one means that the interface binds it. Whether the guest would dissolve or precipitate isn't tested.", "known_errors": "In our tests on 6 cases at interfaces, twice the area moved the lowest segregation energy by 0.04 eV on average (8% of the mean size, and at most 0.11 eV), and the change in the work of separation by 0.07 eV on average (8% of the mean size, and at most 0.18 eV). Harder searches on other potentials found a form over 0.05 eV lower, in the bulk or at the interface, in none of 20 random cases, and on the faces in 4 of 20. None of those tests had a compound wire or SiO2. ", "lab_check": "Too few measurements could be compared to pass or fail our segregation energies at interfaces. Against the only one, a loosely measured enthalpy at Al's interface with Al₂O₃, r²SCAN bound the guest too weakly, by 57% of the measured size.", "clean_interface": {"method": "r²SCAN", "surface_cells_of_wire_and_partner": [4, 1], "angle_between_their_shortest_lattice_vectors_deg": 0.0, "wire_strain_percent": 0, "partner_principal_strains_percent": [-1.2, -1.2], "wire_thickness_A": 15.3, "partner_thickness_A": 11.9, "wire_atoms_in_a_full_layer": 12, "wire_atoms_added_at_the_interface": 0, "wires_outer_layers": [{"atoms": 12, "spacing_from_the_partners_first_layer_A": 2.38}], "pairs_across_the_interface": {"Co-N": {"shortest_A": 2.93}, "Co-Si": {"shortest_A": 2.3, "within_2.84_A": {"pairs_per_nm2": 6.1, "mean_A": 2.3}}, "Si-N": {"shortest_A": 1.77, "within_2.18_A": {"pairs_per_nm2": 8.2, "mean_A": 1.8}}, "Si-Si": {"shortest_A": 2.6, "within_2.66_A": {"pairs_per_nm2": 6.1, "mean_A": 2.6}}}, "a_layer_of_the_wire": "It has 3 planes, over which its values are means. The outermost plane is 1.64 Å from the partner's first layer.", "work_of_separation_J_m2": 3.08, "work_of_parting_one_layer_within_the_wire_J_m2": 3.13, "found_by": "learned potentials' searches over translations and the number of the wire's formula units, with the lowest forms relaxed in r²SCAN. The orientation and termination were chosen, and the interface was kept sharp."}, "doubts": ["Some of these results are doubtful; see the notes after them."], "in_the_perfect_crystal": [{"form": "in place of Si", "r²SCAN": {"site_without_the_guest": {"neighbours": "4 Co at a mean 2.30 Å and 6 Si at a mean 2.66 Å", "Voronoi_volume_A3": 13.5}, "guest_to_neighbours_A": {"Co": [2.41, 2.41, 2.41, 2.41], "Si": [2.69, 2.69, 2.69, 2.69, 2.69, 2.69]}, "guest_Voronoi_volume_A3": 14.6, "largest_move_of_the_host_A": 0.11, "guest_Bader_charge_e": 1.59}}], "at_the_interface": [{"form": "in place of Si, 0.7 Å from the plane", "such_places_per_nm2": 6.13, "r²SCAN": {"site_without_the_guest": {"neighbours": "1 N at a mean 1.77 Å and 3 Co at a mean 2.32 Å", "Voronoi_volume_A3": 13.2}, "guest_to_neighbours_A": {"N": [1.93], "Co": [2.41, 2.54, 2.7], "Si": [2.59, 2.75, 2.85, 2.89, 2.92, 3.0]}, "guest_Voronoi_volume_A3": 15.4, "largest_move_of_the_host_A": 0.32, "guest_Bader_charge_e": 1.62, "segregation_energy_eV": -0.6}}, {"form": "in place of Si, 2.3 Å from the plane", "such_places_per_nm2": 6.13, "r²SCAN": {"site_without_the_guest": {"neighbours": "4 Co at a mean 2.31 Å and 6 Si at a mean 2.65 Å", "Voronoi_volume_A3": 13.2}, "guest_to_neighbours_A": {"Co": [2.36, 2.39, 2.44, 2.63], "Si": [2.5, 2.6, 2.63, 2.66, 2.75, 2.91]}, "guest_Voronoi_volume_A3": 14.4, "largest_move_of_the_host_A": 0.27, "guest_Bader_charge_e": 1.59, "segregation_energy_eV": -0.26}}, {"form": "in place of Si, 1.1 Å from the plane (the tightest site)", "such_places_per_nm2": 2.04, "r²SCAN": {"site_without_the_guest": {"neighbours": "1 N at a mean 1.86 Å, 3 Co at a mean 2.24 Å and 6 Si at a mean 2.55 Å", "Voronoi_volume_A3": 11.5}, "guest_to_neighbours_A": {"N": [2.02], "Co": [2.46, 2.46, 2.47], "Si": [2.55, 2.55, 2.55, 2.68, 2.68, 2.68]}, "guest_Voronoi_volume_A3": 13.3, "largest_move_of_the_host_A": 0.34, "guest_Bader_charge_e": 1.61, "segregation_energy_eV": -0.03}}, {"form": "in place of Si, 2.2 Å from the plane (the roomiest site)", "such_places_per_nm2": 2.04, "r²SCAN": {"site_without_the_guest": {"neighbours": "4 Co at a mean 2.31 Å and 6 Si at a mean 2.66 Å", "Voronoi_volume_A3": 13.6}, "guest_to_neighbours_A": {"Co": [2.38, 2.38, 2.38, 2.45], "Si": [2.69, 2.69, 2.69, 2.72, 2.72, 2.73]}, "guest_Voronoi_volume_A3": 14.5, "largest_move_of_the_host_A": 0.14, "guest_Bader_charge_e": 1.59, "segregation_energy_eV": 0.02}}], "lowest_form": {"segregation_energy_eV": {"r²SCAN": -0.6, "PBEsol": -0.43, "RPBE": -0.45}, "agreement": "The methods agree on the sign. In r²SCAN, PBEsol and RPBE the interface binds the guest. They span 0.17 eV, or 28% of the largest."}, "cohesion": {"method": "The cell is parted between its two materials by 13 Å of vacuum, with a dipole correction, and relaxed. The change in the work of separation is the guest's energy on the faces less that in its lowest form at the interface (Rice and Wang's measure), so a positive one strengthens it and a negative one embrittles it. This is ideal brittle parting, with no plasticity, and it matters only as far as the guest gathers there. r²SCAN relaxed 2 of the potential's forms on the faces. The two materials stay joined at the cell's second interface.", "lab_check": "This sort missed its lab check, of the sign of a guest's effect on adhesion. With the guest in the lowest form that counted on either face, r²SCAN (in some cases r²SCAN+rVV10) had the right sign in 12 of 13 cases where it lowers a measured adhesion, and in 6 of 11 where it raises one (3 of 11 before we found values on oxides' faces unsound, and stopped counting them). With the guest kept on the wire's face those were 9 of 13 and 9 of 11. Most of the measurements are loose, and a bare face can be far more reactive than a real one.", "doubts": ["Some of these results are doubtful; see the notes after them."], "with_the_guest_on_the_face_of_the_wire": {"form": "in place of Si, 0.6 Å beyond the outermost plane of the face of CoSi2", "r²SCAN": {"site_without_the_guest": {"neighbours": "3 Co at a mean 2.27 Å and 3 Si at a mean 2.61 Å"}, "guest_off_that_site_A": 0.57, "guest_to_neighbours_A": {"Co": [2.54, 2.55, 2.55], "Si": [2.95, 2.96, 2.96]}, "largest_move_of_the_host_A": 0.07, "guest_Bader_charge_e": 1.42, "change_in_work_function_eV": -1.02, "segregation_energy_eV": -0.96}, "change_in_work_of_separation_eV_per_guest": {"r²SCAN": -0.36, "PBEsol": -0.54, "RPBE": -0.3}, "at_this_coverage": {"r²SCAN": {"J_m2": -0.12, "percent_of_the_clean_work": -3.8}}, "agreement": "The methods agree on the sign. In r²SCAN, PBEsol and RPBE it lowers the work of this parting, which isn't the easiest. They span 0.24 eV, or 44% of the largest."}, "with_the_guest_on_the_face_of_the_other_material": {"form": "0.5 Å beyond the outermost plane of the face of Si3N4, with one Si site left empty on the other face", "r²SCAN": {"site_without_the_guest": {"neighbours": "3 Co at a mean 2.27 Å and 3 Si at a mean 2.61 Å"}, "guest_to_neighbours_A": {"N": [2.16, 2.17, 2.35], "Si": [2.59, 2.61, 2.9]}, "largest_move_of_the_host_A": 0.57, "guest_Bader_charge_e": 1.65, "change_in_work_function_eV": -1.01}, "at_this_coverage": {"r²SCAN": {"J_m2": -0.31, "percent_of_the_clean_work": -10.0}}}, "notes_on_the_results": {"doubts": ["So its faces are metastable, and the value of a guest that disturbs them is unsure by up to about 0.8 eV.", "The bare Si3N4 is rough and soft. "]}}, "structure": {"about": "The lowest form at the interface, relaxed in r²SCAN, in Å, from the guest outwards. The interface is normal to z.", "cell": [[7.517, 0.0, 0.0], [-3.759, 6.51, 0.0], [3.759, -2.17, 27.273]], "atoms": "Mg 0.00 0.00 0.00; N -1.01 0.12 1.64; Co 1.91 1.09 -1.00; Co 0.20 -2.25 -1.16; Si -1.66 -0.89 -1.77; Co -1.97 1.60 -0.91; Si 2.16 0.98 1.39; Si 0.11 2.34 -1.62; Si 2.09 -1.05 -1.70; Si -2.21 1.25 1.45; Si -0.14 -0.25 2.99; N 1.44 0.47 2.91; N 0.06 -1.95 2.98; N 2.41 -2.23 1.55; Si 2.18 -2.90 -0.05; Si -3.62 0.16 -0.47; Si -1.80 1.26 -3.24; Si 0.07 -2.06 -3.39; N -3.72 0.22 1.38; Si 1.92 1.18 -3.29; Si 1.60 -2.66 2.99; N -2.34 2.16 2.94; Si -1.31 -2.94 2.95; Co -1.78 -0.91 -4.02; Si 4.00 -1.58 1.42; N -0.92 0.24 4.45; Co 1.99 -1.02 -3.98; Co 0.07 2.32 -4.00; Co 4.13 -2.00 -0.85; Si 0.10 0.14 -4.79; Si -3.88 2.22 -1.85; Si 2.25 0.90 4.37; Si -2.32 1.23 4.39; Si 3.92 -2.05 -3.19; N 2.45 -2.20 4.42; N 2.43 2.60 4.40; N 3.82 0.20 4.36; Si -0.13 -0.26 5.88; N -5.08 2.68 1.49; N 4.78 -1.99 2.92; Co -3.72 2.28 -4.08; N 1.45 0.44 5.85; Si -3.68 0.11 -4.79; Si 4.01 -1.50 4.39; Si -1.81 3.35 -4.81; N 0.07 -1.96 5.89; Si -5.44 3.25 -0.15; Si -1.80 -0.94 -6.32; Si 1.64 -2.64 5.88; N -2.31 2.16 5.86; Si 1.96 -0.95 -6.30; Si -1.30 -2.99 5.86; Si 0.08 2.32 -6.31; Co 0.09 0.15 -7.07; N -0.91 0.22 7.34; Si 2.26 0.88 7.30; Si -3.68 2.31 -6.36; Si -2.31 1.22 7.31; N 4.82 -1.99 5.85; Co -3.68 0.14 -7.09; N 2.46 -2.20 7.33; Co -1.79 3.40 -7.10; Si 0.08 -2.02 -7.84; Si -5.58 3.41 -4.80; N 2.44 2.59 7.32; Si -1.80 1.23 -7.85; Si 1.96 1.23 -7.85; N 3.84 0.20 7.30; Si 4.03 -1.51 7.31; Si -0.11 -0.27 8.79; N 1.46 0.44 8.77; Si 3.84 -2.02 -7.85; N 0.08 -1.97 8.81; N -2.28 2.14 8.77; Si 1.64 -2.66 8.79; Si 0.06 0.16 -9.36; Co -5.56 3.40 -7.09; Si -3.67 0.17 -9.38; Si -1.78 3.45 -9.38; N 4.82 -1.99 8.77; N -0.89 0.18 10.25; Co 0.08 -2.00 -10.15; Co -1.83 1.29 -10.15; Co 1.95 1.21 -10.15; Si 2.29 0.90 10.21; Si -2.29 1.17 10.21; N 2.44 -2.22 10.25; N 3.84 0.19 10.21; Co 3.89 -1.99 -10.15; Si 4.00 -1.50 10.21; Si 0.08 2.34 -10.82; Si -1.76 -0.88 -10.91; Si 1.97 -0.96 -10.91; Si 6.22 -2.99 8.78; Si -5.54 3.40 -9.37; N 1.50 0.48 11.65; Si -0.08 -0.17 11.76; Si -3.73 2.36 -10.91; N 0.08 -1.98 11.76; N -2.26 2.07 11.65; Si 1.73 -2.74 11.76; Si 1.88 1.12 -12.40; N 6.21 -3.90 10.25; Si -1.89 1.42 -12.40; Si 0.08 -1.98 -12.49; N 4.76 -1.97 11.65; Si -3.51 -1.97 -12.40; Co 0.08 2.36 -13.07; Co -1.65 -0.67 -13.25; Si 1.86 1.10 13.27; Co 2.08 -1.14 -13.25; Si -1.90 1.45 13.27; Si 6.11 -3.03 11.76; Si 0.08 -1.98 13.63; Si 4.04 -1.98 13.27; Co -3.95 2.38 -13.25"}, "notes_on_the_results": {"doubts": ["This cell is only 7.5 Å wide, so its energies depend on the coverage. "]}, "run_times": ["relaxations with the learned potential PET-MAD, which propose the guest's sites, 3 runs (96 to 116 atoms): 95 to 209 s each on 16 vCPUs (AMD EPYC).", "r²SCAN relaxation, 13 runs (96 to 116 atoms): 70 to 402 s each on 8 vCPUs (AMD EPYC, AMD EPYC 9755, Intel Xeon).", "r²SCAN single point, with a search for lower electronic states, in the DFT code, 7 runs (96 to 116 atoms): 477 to 1,633 s each on 8 vCPUs (AMD EPYC, Intel Xeon).", "PBEsol stresses of the perfect crystal, for its lattice, in the DFT code (3 atoms): 6 s on 16 vCPUs (AMD EPYC).", "PBEsol single point, with a search for lower electronic states, in the DFT code, 4 runs (96 to 116 atoms): 207 to 503 s each on 8 vCPUs (AMD EPYC, Intel Xeon).", "RPBE stresses of the perfect crystal, for its lattice, in the DFT code (3 atoms): 6 s on 16 vCPUs (AMD EPYC).", "RPBE single point, with a search for lower electronic states, in the DFT code, 4 runs (96 to 116 atoms): 225 to 597 s each on 8 vCPUs (AMD EPYC, AMD EPYC 9755, Intel Xeon).", "r²SCAN single point, with a search for lower electronic states, in the DFT code (116 atoms): 40 s on one H200.", "r²SCAN single point, with a search for lower electronic states, in the DFT code, 2 runs (116 atoms): 605 to 1,241 s each on 16 vCPUs (AMD EPYC, Intel Xeon Platinum 8259CL).", "PBEsol single point, with a search for lower electronic states, in the DFT code, 2 runs (116 atoms): 20 to 21 s each on one H100.", "PBEsol single point, with a search for lower electronic states, in the DFT code (116 atoms): 23 s on one H200.", "RPBE single point, with a search for lower electronic states, in the DFT code, 2 runs (116 atoms): 21 s each on one H100.", "RPBE single point, with a search for lower electronic states, in the DFT code (116 atoms): 22 s on one H200."]}